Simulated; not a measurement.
{"formula": "VSbO2F6", "space_group": "P-1", "property": "Mössbauer parameters", "of": {"nucleus": "121Sb"}, "method": {"name": "r²SCAN+rVV10", "program": "dft", "known_error": "In our tests its isomer shifts missed 16 measured ones by 0.5 mm/s on average, and its quadrupole couplings missed 83 measured ones of various elements, three of them Sb's, by 10% in the median."}, "notes": ["The parameters are for atoms at rest. Velocities are for the γ ray of 37.13 keV. The coupling is eQVzz, for the ground level's tabulated quadrupole moment Q of −543 mb (Stone, IAEA, INDC(NDS)-0833, 2021).", "The isomer shift is against InSb, from the density at the nucleus by a straight line that is fitted to the measured shifts of 16 sites. In our tests that line put InSb itself at +0.47 mm/s, and not at zero. How well it ranks similar crystals hasn't been tested.", "Spin–orbit coupling is left out, which can move the gradients at and beside Sb. In our tests it moved some heavy elements' by next to nothing, and Bi's in Bi₂Se₃ by over half.", "The remaining notes are on the crystal's structure and ground state.", "In our tests on thirteen oxides of pentavalent V, the gap in r²SCAN was from 13% narrower than the measured one to 30% wider, and more often wider."], "caution": "The crystal's structure or ground state is in some doubt; see the notes after the results.", "structure": {"cell": {"a": 5.611, "b": 6.834, "c": 7.135, "alpha": 93.02, "beta": 69.89, "gamma": 90.18}, "sites": [["V", "2i", 0.1715, 0.2067, 0.2226], ["Sb", "2i", 0.3907, 0.7528, 0.2549], ["O", "2i", 0.1451, 0.9641, 0.2601], ["O", "2i", 0.4543, 0.2215, 0.0411], ["F", "2i", 0.0306, 0.7488, 0.9042], ["F", "2i", 0.166, 0.5658, 0.2039], ["F", "2i", 0.2228, 0.7391, 0.5359], ["F", "2i", 0.2333, 0.3024, 0.4296], ["F", "2i", 0.3898, 0.0537, 0.7089], ["F", "2i", 0.3784, 0.4459, 0.7571]], "relaxed_in": "r²SCAN+rVV10", "starting_structure": "a calculated one from the Open Quantum Materials Database"}, "values": {"sites": {"Sb": {"isomer_shift_mm_per_s": 9.51, "quadrupole_coupling_mm_per_s": -3.58, "Vzz_1e21_V_per_m2": 8.16, "asymmetry": 0.41, "Vzz_axis": "along its bonds to F and O"}}}, "ground_state": {"method": "r²SCAN+rVV10", "program": "dft", "energy_above_hull_meV_per_atom": 0, "magnetic_order": "none"}, "notes_on_the_results": {"notes": ["By Löwdin's projections, Sb's valence shell holds 0.90 s and 1.52 p electrons, of which the p orbital along the axis of Vzz holds 0.52 electrons, and the two across it 0.50 each on average. These counts move charge from anions to cations, so they compare only between sites with like neighbours, and to about 0.03 electron. In our tests an imbalance of under 0.2 electron followed the gradient poorly. In a few test crystals an s electron was worth about −19 mm/s of shift, and a p electron +1.", "The remaining notes are on the crystal's structure and ground state.", "The crystal's relaxation moved far from the starting structure."]}, "run_times": {"this_property": ["r²SCAN+rVV10 single point with electric field gradients (20 atoms, 160 k-points): 16 s on 16 vCPUs (AMD EPYC).", "r²SCAN+rVV10 single point (20 atoms, 160 k-points): 24 s on 16 vCPUs (AMD EPYC).", "Together these used 11 vCPU-minutes."]}}